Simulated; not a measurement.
{"formula": "LaSeF", "space_group": "P6_3/mmc", "property": "spin–orbit splittings at the band edges", "method": {"name": "r²SCAN with spin–orbit coupling", "program": "dft", "known_error": "In our tests on 11 semiconductors with no atom heavier than tellurium, r²SCAN's split-off energies were typically 5% under the measured ones (in Carrier and Wei, arXiv:cond-mat/0403409), while its gaps are usually too narrow, and its spin splittings have had only one test against measurement (Sakano et al., arXiv:1205.3005)."}, "notes": ["The bands, and so the gap, were made self-consistent with spin–orbit coupling, with no atom moved.", "The crystal has an inversion, which with time reversal keeps every level twofold, so no band's spins are split.", "The remaining notes are on the crystal's structure and ground state.", "A crystal with this formula and space group has been made, but this one began from another, predicted structure, and needn't have the same arrangement of atoms.", "The gap in r²SCAN+rVV10 is typically 20 to 30% too narrow, by our tests."], "structure": {"cell": {"a": 4.324, "c": 18.565}, "sites": [["La", "2a", 0, 0, 0], ["La", "2c", "1/3", "2/3", 0.25], ["Se", "4f", "1/3", "2/3", 0.0878], ["F", "2b", 0, 0, 0.25], ["F", "2d", "1/3", "2/3", 0.75]], "relaxed_in": "r²SCAN+rVV10", "starting_structure": "a guess, made by putting other elements into another crystal's structure, and relaxing or resizing it with learned potentials"}, "values": {"r²SCAN_gap_without_the_coupling_eV": 2.72, "r²SCAN_gap_with_the_coupling_eV": 2.59, "valence_top_at": "Γ", "conduction_bottom_at": "M", "valence_spin_splitting_meV": 0, "valence_spin_splitting_coefficient_α_eV_Å": 0, "conduction_spin_splitting_meV": 0, "conduction_spin_splitting_coefficient_α_eV_Å": 0}, "measured": ["Measured on LaSeF (P4/nmm): band gap 2.2 eV.", "Measured on LaSeF (P4/nmm): band gap 2.3 eV (powder, diffuse reflectance)."], "ground_state": {"method": "r²SCAN+rVV10", "program": "dft", "energy_above_hull_meV_per_atom": 135, "magnetic_order": "none"}, "notes_on_the_results": {"notes": ["Without the coupling, neither edge is a threefold level that lies clear of the other bands, so no split-off energy is given.", "The remaining notes are on the crystal's structure and ground state.", "The crystal lies 135 meV per atom above another structure of this formula, one from the Materials Project in space group P6_3/mmc too but with its atoms arranged differently."]}, "run_times": {"this_property": ["r²SCAN single point, 2 runs (12 atoms): 4 s (54 k-points) and 15 s (162 k-points) on 4 vCPUs.", "r²SCAN single point with band energies, 2 runs (12 atoms, 54 k-points): 9 s (bands at 8 k-points) and 17 s (bands at 47 k-points) on 4 vCPUs (Intel Xeon).", "r²SCAN+SOC single point with band energies (12 atoms, 54 k-points, with a search for the band edges over many further k-points): 14 s on 16 vCPUs (AMD EPYC).", "Together these used 6.7 vCPU-minutes."]}}